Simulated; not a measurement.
{"formula": "Gd2Zn17", "space_group": "R-3m", "property": "magnetic moments under pressure", "method": {"name": "r²SCAN, from cells of slightly less and more volume with the shape and atoms relaxed, at 0 K", "program": "dft", "known_error": "In our tests of r²SCAN on three strongly magnetic metals, the net moment's fall with pressure was within 12% of the measured one in two of them, but three times too small in YFe₂, and in 29 crystals whose d ln m/d ln V was 1 or more, another meta-GGA found no magnetic order in half, and typically differed by a factor of two in the rest."}, "notes": ["The remaining notes are on the crystal's structure and ground state.", "r²SCAN can choose the wrong magnetic order in a metal."], "values": {"log_moment_slope_with_log_volume": 0.05, "hydrostatic_bulk_modulus_GPa": 93.8}, "structure": {"cell": {"a": 8.877, "c": 12.995}, "sites": [["Gd", "6c", 0, 0, 0.3357], ["Zn", "6c", 0, 0, 0.099], ["Zn", "9d", 0.5, 0, 0.5], ["Zn", "18f", 0.2945, 0, 0], ["Zn", "18h", 0.1628, 0.8372, 0.4868]], "relaxed_in": "r²SCAN", "starting_structure": "a measured one from the Crystallography Open Database"}, "ground_state": {"method": "r²SCAN", "program": "dft", "energy_above_hull_meV_per_atom": 0, "magnetic_order": "antiferromagnetic"}, "notes_on_the_results": {"notes": ["With 2% less and more volume (steps of 0.02 in ln V), and the shape and atoms relaxed, in the same magnetic order, the pressure changes by +1.97 and −1.79 GPa, which is a bulk modulus of 93.8 GPa. Each 1% of volume changes a by 0.33% and c by 0.34%.", "The integral of the spin density's size, which is 0.79 μB per atom, changes by −0.10% when squeezed and by +0.10% when stretched, so d ln m/d ln V is 0.05."]}, "run_times": {"this_property": ["r²SCAN relaxation in a fixed cell, 7 runs (38 atoms, 144 k-points, spin-polarised): from 1.9 min (1 step) to 8.0 min (3 steps) on 16 vCPUs, summing to 31 min."]}}